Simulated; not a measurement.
{"formula": "Au2ZrIn", "space_group": "Fm-3m", "property": "Raman spectrum", "method": {"name": "harmonic modes at Γ, from force constants by perturbation theory in r²SCAN", "program": "The DFT code, with our own scripts for the modes and their symmetries", "known_error": "In our tests on 8 metals, half of 23 measured Raman lines were met within 2.1%, but three were 13 to 15% off."}, "notes": ["The lines' areas aren't calculated.", "The k-points can move a metal's low modes far: in our tests a denser mesh raised one by half in one metal, and made a large imaginary one real in another.", "The values leave out spin–orbit coupling."], "caution": "Some of these results are doubtful; see the notes after them.", "structure": {"cell": {"a": 6.77}, "sites": [["Au", "8c", 0.25, 0.25, 0.25], ["Zr", "4a", 0, 0, 0], ["In", "4b", 0.5, 0.5, 0.5]], "relaxed_in": "r²SCAN", "starting_structure": "a measured one from the Crystallography Open Database"}, "values": {"lines_allowed_by_symmetry": 1, "strongest_line_cm-1": 83, "strongest_line_percent_of_area": null, "strongest_line_efficiency_1e-9_per_cm_per_sr": null, "total_efficiency_1e-9_per_cm_per_sr": null, "lines": [{"frequency_cm-1": 83, "symmetry": "T2g", "kinetic_energy_and_motion": "Au 100%"}], "optical_modes_by_where_symmetry_allows_them": {"Raman": "T2g", "infrared": "2T1u"}}, "ground_state": {"method": "r²SCAN", "program": "dft", "energy_above_hull_meV_per_atom": 29, "magnetic_order": "none"}, "notes_on_the_results": {"notes": ["In r²SCAN the crystal has no gap, so any laser would be in resonance.", "A separate calculation of its harmonic spectrum, by frozen waves, found no imaginary mode at its own wavevectors."]}, "run_times": {"this_property": ["r²SCAN DFPT Γ-point phonons with their ground state (4 atoms, 14×14×14 k-mesh): 2.0 min on 16 vCPUs (AMD EPYC)."]}}